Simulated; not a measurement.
{"formula": "PuRh2Si2", "space_group": "I4/mmm", "property": "magnetic ground state among collinear orders", "method": {"name": "r²SCAN", "program": "dft", "known_error": "On compounds of Ce, Yb and the actinides in our tests, it told rightly whether a magnet has a net moment or is an antiferromagnet in 29 of 41, and gave moments to 30 of 43 that have no magnetic order."}, "notes": ["The moments are spins alone, and a site's is that within a sphere whose radius is about 0.4 of its atom's shortest bond.", "The values with spin–orbit coupling rest on a further run, with no atom moved and the spins started along c. All the others leave it out.", "A partly filled 5f shell has several states in r²SCAN, and a calculation can end in one that is up to 0.1 eV per atom above the lowest, with another gap and another ranking of the magnetic orders. In our tests, r²SCAN's volumes for metals with moments on plutonium ran from 6% too small to 10% too large.", "The moments on plutonium are the spins alone, without the orbital moment, which opposes the spin and is usually as large or larger. The real moments on plutonium, and their order, may be quite different, and in many such metals they vanish. With five 5f electrons plutonium's real moment is about 1 μB at most, and with six it is zero, so a larger spin here doesn't mean a larger real moment.", "The fillings of the 5f orbitals in these states weren't compared, so some of the difference between them may not be a coupling of the spins.", "DFT can miss strong correlation in the 5f bands of plutonium, so the real states at the Fermi level may be quite different.", "r²SCAN can give a metal moments that are too large, or that the real one lacks, and can choose the wrong order."], "caution": "Some of these results are doubtful; see the notes after them.", "values": {"magnetic_order": "antiferromagnetic", "kind_of_order_is_decided_in_this_method": true, "net_moment_μB_per_formula_unit": 0.0, "site_moments_μB": {"Pu": [4.89, -4.89]}, "with_spin_orbit": {"sizes_of_spin_moments_μB": {"Pu": 4.67}}, "without_it_on_the_same_k_points": {"sizes_of_spin_moments_μB": {"Pu": 4.89}}, "list_of_orders": [{"order": "the ground state's order (spins opposed in none of the Pu–Pu pairs at 4.05 Å and all at 5.81 Å)", "energy_meV_per_magnetic_atom": -30}, {"order": "spins opposed in all of the Pu–Pu pairs at 4.05 Å and half at 5.81 Å", "energy_meV_per_magnetic_atom": -25}, {"order": "spins opposed in half of the Pu–Pu pairs at 4.05 Å and half at 5.81 Å", "energy_meV_per_magnetic_atom": -8.0}, {"order": "parallel spins", "energy_meV_per_magnetic_atom": 0}]}, "structure": {"cell": {"a": 4.041, "c": 10.152}, "sites": [["Pu", "2a", 0, 0, 0], ["Rh", "4d", 0, 0.5, 0.25], ["Si", "4e", 0, 0, 0.3762]], "relaxed_in": "r²SCAN", "starting_structure": "a calculated one from the Materials Project"}, "ground_state": {"method": "r²SCAN", "program": "dft", "energy_above_hull_meV_per_atom": 0}, "notes_on_the_results": {"notes": ["By their coarse meshes of k-points, the list's energies can be several meV off.", "Spins are parallel out to 5.72 Å, and opposed in all of the Pu–Pu pairs at 5.83 Å and in none at 8.08 Å. The spins form alternating (001) layers, 5.1 Å apart.", "This is the lowest state found from four collinear starts. The list's distances and energies, per Pu, are from rougher runs with fewer k-points, on the structure relaxed from parallel spins. With the two compared states relaxed and with the full k-points, this state lies 33 meV per Pu below parallel spins."]}}